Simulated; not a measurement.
{"material": "amorphous Al₆₂La₃₈ oxide", "family": "silicate glasses and oxynitrides", "design": {"base": "Al", "second": "La", "second_percent": 38, "third": null, "third_percent": 0, "fourth": null, "fourth_percent": 0, "nitrogen": 0}, "nominal_atomic_percent": {"Al": 24.8, "La": 15.2, "O": 60.0}, "method": "One cell of this glass, which learned potentials quenched from the melt and DFT then relaxed. One cell's values scatter about the glass's. Springs kept the hot anions from pairing. So fast a quench leaves more disorder than a real glass has, and the composition may really crystallise or unmix. VASP then calculated the cells in r²SCAN+rVV10 at one k-point, without spin. A cell counts as relaxed if no force is over 0.15 eV/Å. A learned potential proposes how the ions follow a strain or a field, and directions in which it slides are pinned. That can leave one cell's modulus a fifth too high. The moduli are Voigt's averages, an upper bound. Neighbours are counted within 1.32 times the cation's usual distance to its three nearest anions, and their means are over the cations. The mean bond length averages each kind of bond's median. The formation energy is from the elements' crystals and molecules, whose runs had their own cutoff and k-meshes, with no correction. The electrons' responses are plain r²SCAN's. The spectrum is of independent electrons on a finer mesh, with the empty bands raised by HSE06's shift. Tauc's line is fitted where α is 30,000 to 200,000 per cm, and no gap is given where it ends well below the cells' lowest transitions. The index is at 633 nm, from ε∞ in a finite field, with that spectrum's dispersion.", "check_against_measurements": {"summary": "Against measurements on dense films and bulk glasses of oxides and oxynitrides, this method's mean error, and its root-mean-square error in a change, were: density 1% low and 5% (45 cases); Young's modulus 18% low and 21% (29 cases); index 1% high and 3% (34 cases); dielectric constant κ 3% low and 37% (76 cases); Tauc gap 13% low and 23% (31 cases, and 1 with no value). Over amorphous materials of all sorts, they were 1% high and 2% for 50 bond lengths, and 1% high and 13% for 53 coordination numbers. No formation energy or thermal conductivity was compared.", "properties": {"density": {"bar": "met", "least_change_taken_as_resolved": "12%"}, "Young's modulus": {"bar": "missed, with an error in a change of 21% (23% among films), against a bar of 11% and 64% for predicting no change", "least_change_taken_as_resolved": "26%"}, "refractive index": {"bar": "missed, with an error in a change of 4.1% among films, against a bar of 3.5% and 19% for predicting no change", "least_change_taken_as_resolved": "7%"}, "dielectric constant κ": {"bar": "missed, with an error in a change of 37% (45% among films), against a bar of 15% and 90% for predicting no change", "least_change_taken_as_resolved": "45%"}, "Tauc gap": {"bar": "missed, with an error in a change of 23%, against a bar of 9% and 39% for predicting no change", "least_change_taken_as_resolved": "26%"}, "mean bond length": {"bar": "missed, with an error in a change of 2.7% among films, against a bar of 2% and 22% for predicting no change", "least_change_taken_as_resolved": "4%"}, "mean coordination number": {"bar": "missed, with an error in a change of 13% (15% among films), against a bar of 10% and 69% for predicting no change", "least_change_taken_as_resolved": "17%"}}}, "atoms_in_the_cell": {"Al": 24, "La": 16, "O": 60}, "density_g_per_cm3": 4.547, "youngs_modulus_gpa": 91.101, "mean_coordination": 5.3, "mean_bond_length_angstrom": 2.145, "formation_energy_ev_per_atom": -3.46, "static_dielectric_constant": 14.556, "refractive_index": 1.828, "tauc_gap_ev": 5.816, "bulk_modulus_gpa": 82.912, "shear_modulus_gpa": 34.59, "electronic_dielectric_constant": 3.271, "hse06_gap_between_levels_at_gamma_ev": 5.308, "failures": [], "structure_from_the_learned_potential": {"cubic_cell_side_angstrom": 11.182, "positions_angstrom": {"Al": [[10.483, 0.409, 1.33], [10.632, 9.721, 8.726], [1.808, 6.987, 2.298], [3.678, 3.943, 5.795], [5.202, 10.559, 11.178], [4.512, 2.04, 11.092], [4.343, 2.297, 3.081], [6.159, 10.103, 5.694], [4.69, 4.324, 9.57], [9.114, 3.186, 8.236], [3.249, 10.95, 5.071], [0.93, 8.104, 10.921], [8.606, 5.756, 5.748], [5.998, 5.192, 1.186], [2.45, 6.535, 8.719], [0.944, 0.978, 6.969], [11.151, 7.395, 6.731], [0.28, 1.921, 9.887], [3.568, 5.373, 3.423], [7.458, 5.478, 8.541], [7.986, 8.363, 4.25], [8.243, 8.243, 7.349], [10.676, 1.971, 3.961], [2.454, 3.168, 8.701]], "La": [[8.146, 2.971, 0.234], [3.06, 7.923, 5.635], [10.897, 5.268, 9.859], [8.713, 8.534, 0.422], [7.403, 0.146, 9.258], [1.276, 3.282, 1.525], [7.127, 0.339, 2.78], [2.744, 10.88, 1.781], [3.058, 10.46, 8.781], [9.087, 0.257, 6.043], [0.591, 4.346, 5.837], [0.092, 9.227, 3.587], [7.001, 3.004, 5.288], [5.455, 7.874, 9.634], [9.592, 5.498, 2.595], [5.232, 8.123, 2.127]], "O": [[2.382, 0.144, 6.53], [9.18, 9.978, 9.638], [3.668, 0.911, 3.87], [5.229, 3.649, 6.371], [10.291, 9.874, 1.487], [6.112, 1.204, 11.046], [7.936, 7.396, 5.787], [9.745, 2.102, 9.589], [1.776, 6.704, 10.3], [11.159, 3.611, 3.57], [6.082, 2.322, 3.051], [8.495, 4.416, 9.486], [8.004, 4.769, 7.039], [0.893, 8.443, 5.753], [5.142, 5.552, 2.658], [8.881, 1.084, 1.293], [6.772, 0.469, 5.216], [5.801, 5.452, 8.942], [8.331, 4.791, 4.371], [4.206, 8.977, 0.076], [1.468, 1.522, 8.596], [4.456, 9.947, 5.962], [10.004, 8.392, 7.63], [2.423, 3.277, 6.879], [3.657, 0.385, 10.845], [0.262, 6.974, 3.103], [7.735, 7.222, 8.66], [2.277, 5.287, 2.118], [0.909, 9.355, 9.648], [0.269, 0.888, 2.797], [4.038, 2.656, 9.437], [3.58, 3.601, 3.986], [5.074, 10.619, 1.865], [7.667, 4.755, 1.435], [5.293, 3.947, 0.046], [1.643, 8.463, 1.319], [6.401, 9.12, 4.212], [1.264, 3.434, 10.118], [6.069, 6.794, 0.42], [9.165, 9.619, 4.56], [8.988, 1.611, 4.161], [3.274, 7.261, 3.303], [5.306, 10.328, 9.165], [10.53, 7.284, 11.014], [2.429, 9.806, 3.995], [3.061, 5.555, 5.286], [8.256, 7.637, 2.698], [10.412, 4.165, 0.733], [10.928, 10.998, 7.569], [3.451, 7.88, 8.174], [7.325, 9.725, 7.067], [1.055, 6.359, 7.646], [10.643, 3.871, 7.743], [3.175, 4.928, 8.867], [0.085, 1.748, 5.642], [3.577, 2.237, 1.465], [6.83, 9.735, 11.172], [10.286, 6.195, 5.811], [0.503, 1.055, 0.203], [8.117, 1.954, 7.45]]}}, "structure_relaxed_by_dft": {"cubic_cell_side_angstrom": 11.183, "positions_angstrom": {"Al": [[10.486, 0.388, 1.32], [10.63, 9.713, 8.728], [1.815, 6.986, 2.274], [3.682, 3.952, 5.795], [5.214, 10.577, 0.006], [4.51, 2.056, 11.09], [4.341, 2.301, 3.073], [6.164, 10.111, 5.682], [4.674, 4.335, 9.563], [9.1, 3.192, 8.239], [3.239, 10.959, 5.069], [0.93, 8.113, 10.916], [8.603, 5.741, 5.757], [6.006, 5.21, 1.181], [2.442, 6.542, 8.72], [0.941, 0.964, 6.979], [11.148, 7.39, 6.724], [0.274, 1.905, 9.884], [3.564, 5.382, 3.421], [7.442, 5.484, 8.547], [8.0, 8.352, 4.257], [8.242, 8.248, 7.343], [10.696, 1.936, 3.959], [2.444, 3.17, 8.695]], "La": [[8.141, 2.976, 0.248], [3.066, 7.934, 5.632], [10.899, 5.263, 9.857], [8.691, 8.489, 0.427], [7.438, 0.159, 9.277], [1.273, 3.278, 1.512], [7.141, 0.325, 2.766], [2.728, 10.898, 1.79], [3.067, 10.472, 8.79], [9.085, 0.26, 6.052], [0.587, 4.335, 5.823], [0.08, 9.197, 3.573], [6.99, 2.988, 5.288], [5.454, 7.882, 9.638], [9.603, 5.47, 2.613], [5.215, 8.136, 2.123]], "O": [[2.369, 0.11, 6.541], [9.173, 9.955, 9.639], [3.625, 0.938, 3.87], [5.237, 3.677, 6.38], [10.263, 9.857, 1.481], [6.121, 1.236, 11.044], [7.922, 7.38, 5.79], [9.735, 2.112, 9.602], [1.786, 6.71, 10.313], [11.177, 3.58, 3.565], [6.083, 2.312, 3.037], [8.477, 4.415, 9.492], [8.014, 4.759, 7.059], [0.901, 8.427, 5.744], [5.132, 5.582, 2.638], [8.898, 1.095, 1.29], [6.771, 0.478, 5.201], [5.78, 5.474, 8.938], [8.347, 4.75, 4.392], [4.215, 8.982, 0.081], [1.472, 1.523, 8.595], [4.461, 9.958, 5.942], [10.004, 8.395, 7.62], [2.425, 3.276, 6.873], [3.665, 0.395, 10.849], [0.269, 6.959, 3.084], [7.728, 7.23, 8.658], [2.279, 5.282, 2.109], [0.92, 9.36, 9.638], [0.284, 0.853, 2.785], [4.024, 2.665, 9.442], [3.611, 3.618, 3.983], [5.064, 10.648, 1.877], [7.669, 4.762, 1.442], [5.289, 3.971, 0.039], [1.639, 8.481, 1.317], [6.421, 9.124, 4.193], [1.252, 3.426, 10.116], [6.117, 6.824, 0.427], [9.173, 9.61, 4.585], [9.001, 1.592, 4.163], [3.268, 7.266, 3.294], [5.333, 10.337, 9.2], [10.528, 7.292, 10.981], [2.425, 9.812, 3.988], [3.053, 5.562, 5.277], [8.308, 7.618, 2.72], [10.417, 4.184, 0.736], [10.907, 11.016, 7.596], [3.457, 7.887, 8.18], [7.327, 9.73, 7.053], [1.04, 6.363, 7.66], [10.64, 3.853, 7.731], [3.153, 4.929, 8.865], [0.091, 1.715, 5.639], [3.576, 2.252, 1.46], [6.848, 9.763, 0.077], [10.283, 6.191, 5.8], [0.51, 1.03, 0.195], [8.102, 1.95, 7.466]]}}, "run_times": ["melt and quench on the learned potential PET-MAD-S 1.6 (with VASP's single points, to correct its pressure), 6 runs (100 atoms): 4,019 to 7,472 s each on 4 vCPUs (AMD EPYC, Intel Xeon).", "r²SCAN+rVV10 relaxation in VASP, 6 runs (100 atoms): 420 to 933 s each on 16 vCPUs (AMD EPYC, Intel Xeon).", "r²SCAN response to a field in VASP, 4 runs (100 atoms): 1,491 to 2,165 s each on 16 vCPUs (AMD EPYC, Intel Xeon).", "r²SCAN+rVV10 force constants in VASP, 4 runs (100 atoms): 587 to 1,131 s each on 16 vCPUs (AMD EPYC, Intel Xeon).", "r²SCAN+rVV10 elastic constants in VASP, 6 runs (100 atoms): 1,031 to 2,334 s each on 16 vCPUs (AMD EPYC, Intel Xeon).", "HSE06 levels in VASP, 4 runs (100 atoms): 151 to 404 s each on 16 vCPUs (AMD EPYC, Intel Xeon).", "r²SCAN optical spectrum in VASP, 4 runs (100 atoms): 725 to 1,107 s each on 16 vCPUs (AMD EPYC)."]}